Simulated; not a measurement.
{"material": "amorphous Sb₄₅Ge₁₈S₃₁Se₆", "family": "infrared chalcogenide glasses", "design": {"base": "Sb", "second": "S", "second_percent": 31, "third": "Ge", "third_percent": 18, "fourth": "Se", "fourth_percent": 6}, "nominal_atomic_percent": {"Ge": 18.0, "S": 31.0, "Sb": 45.0, "Se": 6.0}, "method": "A learned potential (a NEP) cooled 6 melts of about 100 atoms (starting temperature 1200 K) at 0.7 K/ps, under 0.3 GPa, and another, PET-MAD, annealed them. r²SCAN+rVV10 then relaxed each glass's atoms and volume at 0 K. The melts were cooled under a load, which was chosen to bring six trial glasses near their measured densities. So fast a quench leaves more disorder than a real glass has, and the composition may really crystallise or unmix. VASP then calculated the cells in r²SCAN+rVV10 at one k-point, without spin. A cell counts as relaxed if no force is over 0.15 eV/Å. A learned potential proposes how the ions follow a strain or a field, and directions in which it slides are pinned. That can leave one cell's modulus a fifth too high. The moduli are Voigt's averages, an upper bound. Neighbours are counted within 0.4 Å of the sum of their covalent radii but not across four-membered rings, and their means are over the atoms. The mean bond length averages each kind of bond's median. The formation energy is from the elements' crystals and molecules, whose runs had their own cutoff and k-meshes, with no correction. The electrons' responses are plain r²SCAN's. The spectrum is of independent electrons on a finer mesh, with the empty bands raised by HSE06's shift. Tauc's line is fitted where α is 100,000 to 400,000 per cm. The index is at 1550 nm, from that spectrum alone. The index leaves out the defects' absorption, below the Tauc gap or under 0.25 eV in r²SCAN. A nearly gapless cell's index can be a fifth from the others'.", "check_against_measurements": {"summary": "Against measurements on chalcogenide films and glasses, this method's mean error, and its root-mean-square error in a change, were: density 3% low and 4% (32 cases, and 1 with no value); Young's modulus 14% low and 20% (32 cases); index 7% high and 11% (18 cases); dielectric constant κ 4% high and 24% (8 cases, and 2 with no value); Tauc gap 22% low and 29% (27 cases). Over amorphous materials of all sorts, they were 1% high and 2% for 50 bond lengths, and 1% high and 13% for 53 coordination numbers. Between like materials the Tauc gap did no better than predicting no change. There were too few cases to judge dielectric constant κ. No formation energy or thermal conductivity was compared.", "properties": {"density": {"bar": "met", "least_change_taken_as_resolved": "10%"}, "Young's modulus": {"bar": "missed, with an error in a change of 20%, against a bar of 13% and 44% for predicting no change", "least_change_taken_as_resolved": "22%"}, "refractive index": {"bar": "missed, with an error in a change of 11%, against a bar of 3.5% and 22% for predicting no change", "least_change_taken_as_resolved": "13%"}, "mean bond length": {"bar": "missed, with an error in a change of 2.7% among films, against a bar of 2% and 22% for predicting no change", "least_change_taken_as_resolved": "4%"}, "mean coordination number": {"bar": "missed, with an error in a change of 13% (15% among films), against a bar of 10% and 69% for predicting no change", "least_change_taken_as_resolved": "17%"}}, "failed": {"Tauc gap, between like materials": "an error in a change of 29%, against a bar of 9% and 24% for predicting no change"}}, "remarks": ["Tauc's line is fitted to the cells' mean r²SCAN spectrum of independent electrons, raised by that much, where α is 100,000 to 400,000 cm⁻¹."], "density_g_per_cm3": {"mean": 4.786, "standard_error": 0.032, "cells": 6}, "youngs_modulus_gpa": {"mean": 26.731, "standard_error": 0.993, "cells": 6}, "refractive_index": {"mean": 4.086, "standard_error": 0.076, "cells": 4}, "static_dielectric_constant": {"mean": 26.104, "standard_error": 0.43, "cells": 2}, "tauc_gap_ev": {"mean": 0.649, "standard_error": 0.071, "cells": 4}, "mean_coordination": {"mean": 2.833, "standard_error": 0.016, "cells": 6}, "mean_bond_length_angstrom": {"mean": 2.589, "standard_error": 0.004, "cells": 6}, "formation_energy_ev_per_atom": {"mean": -0.07, "standard_error": 0.002, "cells": 6}, "reuss_lower_bound_on_youngs_modulus_gpa": 24.906, "neighbours": {"Ge": {"Ge": {"number": 0.37, "median_distance_angstrom": 2.488}, "S": {"number": 2.074, "median_distance_angstrom": 2.258}, "Sb": {"number": 0.889, "median_distance_angstrom": 2.691}, "Se": {"number": 0.407, "median_distance_angstrom": 2.409}}, "S": {"Ge": {"number": 1.204, "median_distance_angstrom": 2.258}, "Sb": {"number": 0.855, "median_distance_angstrom": 2.497}}, "Sb": {"Ge": {"number": 0.356, "median_distance_angstrom": 2.691}, "S": {"number": 0.589, "median_distance_angstrom": 2.497}, "Sb": {"number": 2.022, "median_distance_angstrom": 2.907}, "Se": {"number": 0.126, "median_distance_angstrom": 2.663}}, "Se": {"Ge": {"number": 1.222, "median_distance_angstrom": 2.409}, "Sb": {"number": 0.944, "median_distance_angstrom": 2.663}}}, "spectrum": {"note": "Near and below the gap it includes the defect states that so fast a quench leaves.", "photon_energy_ev": [0.1, 0.6, 1.1, 1.6, 2.1, 2.6, 3.1, 3.6], "epsilon_2": [0.0, 1.885, 5.238, 8.06, 10.768, 12.936, 14.185, 13.698]}, "notes_on_the_results": {"remarks": ["Cell 3 gave no response to a field. Its ε∞ was very uneven or far too large, as a level in the gap can make it, and is left out.", "Cell 4 gave no response to a field. The electrons didn't reach self-consistency.", "HSE06's highest filled and lowest empty levels at Γ, which may be a defect's, lie 0.82, 0.92, 0.60, 0.61 eV apart in the cells. It puts the six levels on each side of the gap 0.31 eV further apart, on average, than r²SCAN does.", "The cells' own indices are 3.939, 4.261, 4.166, 3.979, and those cells' mean density is 4.768 g/cm³.", "These cells' mean spectrum absorbs at the index's wavelength (α is about 40,000 cm⁻¹), so that figure is the real part."]}, "run_times": ["melt and quench on a learned NEP in LAMMPS, and an anneal on PET-MAD-S 1.6, 6 runs (98 to 102 atoms): 1,032 to 1,247 s each on 4 vCPUs (AMD EPYC).", "r²SCAN+rVV10 relaxation in VASP, 6 runs (98 to 102 atoms): 370 to 1,856 s each on 16 vCPUs (AMD EPYC, Intel Xeon).", "r²SCAN response to a field in VASP, 3 runs (98 to 102 atoms): 1,560 to 8,437 s each on 16 vCPUs (AMD EPYC, Intel Xeon).", "r²SCAN+rVV10 force constants in VASP, 3 runs (98 to 102 atoms): 547 to 672 s each on 16 vCPUs (AMD EPYC, Intel Xeon).", "r²SCAN+rVV10 elastic constants in VASP, 6 runs (98 to 102 atoms): 800 to 1,206 s each on 16 vCPUs (AMD EPYC, Intel Xeon).", "HSE06 levels in VASP, 4 runs (98 to 102 atoms): 152 to 298 s each on 16 vCPUs (AMD EPYC, Intel Xeon).", "r²SCAN optical spectrum in VASP, 4 runs (98 to 102 atoms): 427 to 944 s each on 16 vCPUs (AMD EPYC).", "r²SCAN response to a field in VASP, with no result: 3,586 s on 16 vCPUs (Intel Xeon)."]}